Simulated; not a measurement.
{"formula": "ErRuGe", "space_group": "Pnma", "property": "optical response and colour of a metal", "method": {"name": "r²SCAN", "program": "our DFT code", "known_error": "In our tests on 21 metals, its reflectance near 633 nm missed the measured one by 4 percentage points in the median, but by 19 to 28 in copper, TiN and AuAl₂, and in an earlier test by 38 in VN."}, "notes": ["The spectrum is that of independent particles, without local fields or spin–orbit coupling. The free electrons' damping isn't calculated, but taken as 0.1 eV. The transitions between bands are smeared by 0.1 eV, and their lifetimes, which would smooth peaks and dips, are left out.", "A reflectance is a flat surface's at normal incidence, and the colour is that of its mirror reflection in daylight. They and ε are means over polarisations. The film is free-standing and has that mean ε, and the sunlight is AM1.5G. The sphere is far smaller than the wavelength, and a value for a range is a mean over photon energy.", "The 4f electrons of Er are held in the core, so every transition from or to them is missing.", "The lowest plasmon is taken as the first energy at which ε₁ rises through zero with an ε₂ under 2, or under 5 if that zero is sharp. The strongest peak of energy loss can lie far higher. Over 8 eV ε₁ often grazes zero, so the plasmon can be many eV wide, and another zero could have counted. Its energy hasn't been tested against measurement.", "The remaining notes are on the crystal's structure and ground state.", "A real form can lie above another if it is made at high pressure or temperature. DFT can also misrank two forms, as r²SCAN puts rutile above anatase, and hcp Co above bcc.", "Er is calculated as trivalent, with its 4f electrons held in the core, so their moment and levels are left out. Its PAW file is pslibrary's, regenerated with an added f projector that was set by agreement with VASP."], "values": {"unscreened_plasma_energy_of_free_electrons_eV": 3.06, "least_unscreened_plasma_energy_over_polarisations_eV": 2.15, "polarisation_of_plasmon_and_onset": "along b", "lowest_plasmon_eV": 17.48, "interband_onset_eV": null, "reflectance_percent": {"450 nm": 45, "550 nm": 47, "633 nm": 49, "650 nm": 50}, "permittivity_at_633_nm": {"ε1": 2.0, "ε2": 17}, "interband_ε2": {"0.5 eV": 45, "0.75 eV": 27, "1 eV": 22, "1.25 eV": 26, "1.5 eV": 21, "2 eV": 16, "3 eV": 14, "5 eV": 9.3}, "colour_CIELAB": {"L*": 74, "a*": 1, "b*": 1, "C*": 2}, "sunlight_absorbed_by_an_opaque_piece_percent": 49, "daylight_through_a_10_nm_film_percent": 28, "width_of_hyperbolic_range_eV": 0.0, "absorption_of_a_small_sphere_in_water_um2_per_um3": {"400 to 700 nm": 15, "700 to 1350 nm": 5.4}, "mean_interband_ε2_from_800_to_2500_nm": 26}, "structure": {"cell": {"a": 6.957, "b": 4.379, "c": 7.157}, "sites": [["Er", "4c", 0.0139, 0.25, 0.1925], ["Ru", "4c", 0.3453, 0.25, 0.937], ["Ge", "4c", 0.2035, 0.25, 0.6066]], "relaxed_in": "r²SCAN", "starting_structure": "a calculated one from the Materials Project"}, "ground_state": {"method": "r²SCAN", "program": "our DFT code", "energy_above_hull_meV_per_atom": 47, "magnetic_order_without_4f_moments": "none"}, "notes_on_the_results": {"notes": ["The free electrons' plasma energy is 3.06 eV (2.1 along a, 3.8 along b and 3.0 along c). The plasmon is given for light polarised along b, where the crystal conducts best. That polarisation's ε₁ first rises through zero at 1.03 eV, but with an ε₂ of 18 that is too damped to count as a plasmon. The lowest zero that is sharp, or has little loss, is the plasmon at 17.48 eV.", "For light polarised along b, the ε₂ of the transitions between bands is already over 1 at 0.3 eV, the lowest energy that is looked at, so no onset is given. A clear window, in which it stays under 1 just above the plasmon, is looked for only where the plasmon lies under 5 eV.", "At 633 nm, by axis, ε is 1.4 + 13i along a, 5.4 + 18i along b and −0.68 + 20i along c. Depending on the polarisation, it reflects 45% along a, 48% along b and 54% along c, a contrast of 9 points.", "The absorption of a small sphere of it in water has no strong, clear peak between 0.5 and 5 eV, but rises to 45 μm² per μm³ by 5 eV. The sphere's plasmon needs ε₁ near −3.5 and a small ε₂.", "From 5.06 eV to 6.16 eV, ε₁ is negative for one polarisation and positive for another, and that is the widest of several such stretches. But to count as hyperbolic it has to be larger in size than ε₂ in both, and no such range is 0.05 eV wide. Within that stretch it comes nearest at 5.36 eV, where ε is −1.5 + 8.5i along a, 2.1 + 8.6i along b and −0.49 + 8.2i along c.", "The remaining notes are on the crystal's structure and ground state.", "The crystal lies 47 meV per atom above another structure of this formula, one built by analogy with a form of HoRuGe, in space group I4/mmm."]}, "run_times": {"this_property": ["Our DFT code, r²SCAN single point with independent-particle optics (12 atoms, 300 k-points, 104 empty bands): 31 min on 4 vCPUs (AMD EPYC)."]}}